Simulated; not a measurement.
{"formula": "ZnNiCr4S8", "space_group": "F-43m", "property": "vacancy", "of": {"defect": "S vacancy", "site": ["S", "16e", 0.8654, 0.8654, 0.8654], "charge": 0}, "method": {"name": "r²SCAN supercell, relaxed in a fixed cell", "program": "dft", "known_error": "In 25 pure metals the vacancy's energy was 0.3 eV from the measured one on average and up to 1.1 eV off, and five vacancies other than O's in compounds with a gap were 0.2 to 1.1 eV too low; no alloy or metallic compound was checked, and of magnetic compounds only two oxides, whose O vacancies were 0.3 and 0.9 eV too high."}, "notes": ["It is in a ferrimagnetic supercell of 84 atoms that repeats every 12.1 Å.", "In the compound the chemical potential of S is at most its element's, and wherever it is lower, the vacancy costs less by as much.", "This functional tends to spread electrons that may really be localised, with a distortion and a deep level, and no starting structure was made to localise a single one.", "Only the neutral defect was calculated, though in a crystal with a gap a charged one may cost less.", "An element's sites are numbered in the order in which the structure lists them.", "The remaining notes are on the crystal's structure and ground state.", "r²SCAN's large moments can open a gap in a chalcogenide or pnictide of Fe, Co or Ni that is really a metal, as FeSe is, though a real gap may also be over twice as wide.", "r²SCAN can choose the wrong magnetic order, or give one to a crystal that really has none."], "caution": "The crystal's structure or ground state is in some doubt; see the notes after the results.", "structure": {"cell": {"a": 9.935}, "sites": [["Zn", "4a", 0, 0, 0], ["Ni", "4c", 0.25, 0.25, 0.25], ["Cr", "16e", 0.6243, 0.6243, 0.6243], ["S", "16e", 0.3824, 0.3824, 0.3824], ["S", "16e", 0.8654, 0.8654, 0.8654]], "relaxed_in": "r²SCAN", "starting_structure": "a calculated one, made by putting other elements into a structure from the Materials Project or the Crystallography Open Database and relaxing it with the learned potential PET-OMat"}, "values": {"formation_energy_with_its_atom_put_in_its_element_eV": 2.98, "the_same_with_no_atom_moved_eV": 3.46, "element_as": "orthorhombic S₈ (space group Fddd)", "change_of_net_moment_muB": 2.0}, "ground_state": {"method": "r²SCAN", "program": "dft", "energy_above_hull_meV_per_atom": 3, "magnetic_order": "ferrimagnetic"}, "notes_on_the_results": {"notes": ["Of the sites that DFT relaxed, the cheapest is S2.", "Relaxing moves the nearest atoms: 1 Zn by 0.61 Å outwards; 3 Cr by 0.15 Å outwards on average. The only distance that shortens by 0.4 Å or more, to under 3.6 Å, is S–Zn, from 4.13 to 3.58 Å.", "The crystal's gap in r²SCAN is 0.33 eV, and the vacancy leaves 1.0 electrons in the conduction band or near it. In so small a cell, the vacancy's energy can lie 0.5 eV from a lone one's.", "The vacancy is set against the supercell relaxed without it, which lies 0.04 eV under the undistorted crystal. A learned potential (PET-OMat) gave DFT its first guesses, and found no other low minimum by pushing the atoms around this vacancy. From the undistorted crystal, DFT reached the same energy. Also relaxed: S1, 0.02 eV higher (its largest move is Ni's 0.57 Å and its highest filled level lies about 0.1 eV above the valence band); another S2, 0.02 eV higher (its largest move is Zn's 0.66 Å and its highest filled level lies about 0.3 eV above the valence band); another S1, 0.02 eV higher (its largest move is Ni's 0.51 Å and its highest filled level lies about 0.2 eV above the valence band).", "The remaining notes are on the crystal's structure and ground state.", "A distortion to a lower symmetry strains the crystal by up to 1.3% and shifts atoms by up to 0.05 Å, which is averaged out in the structure that is given."]}, "run_times": {"this_property": ["The learned potential PET-OMat, relaxations of a supercell with a vacancy (83 atoms, 4 defect positions): 55 s on 16 vCPUs (Intel Xeon).", "r²SCAN relaxation in a fixed cell, 11 runs (8 k-points, spin-polarised): from 2.4 min (83 atoms, 8 steps) to 7.7 min (83 atoms, 9 steps) on 16 vCPUs, summing to 52 min.", "r²SCAN single point, 14 runs (spin-polarised): from 34 s (28 atoms, 81 k-points) to 7.3 min (84 atoms, 3×3×3 k-mesh) on 16 vCPUs, summing to 47 min.", "r²SCAN single point (28 atoms, 24 k-points, spin-polarised): 48 s on 4 vCPUs (Intel Xeon).", "Together these used 27 vCPU-hours.", "Its runs, timed or not, include those on the perfect crystal, but not any shared ones behind its element's energy."]}}